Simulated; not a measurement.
{"formula": "BaH2", "space_group": "Pnma", "property": "relaxed structure and ground state", "method": {"name": "HSEsol", "program": "dft", "in_general": "The crystal is relaxed with density functional theory in a plane-wave PAW code, using HSEsol, a hybrid of PBEsol with a quarter of exact exchange at short range, with spin. DFT starts from a learned potential's guess (PET-MAD or PET-OMat) where that lies near the starting structure, and from the starting structure too where the guess goes far. A few collinear magnetic orders are tried wherever a moment survives, and the relaxation keeps the starting symmetry unless such an order lowers it. All this is at 0 K, for perfectly ordered crystals, without zero-point energy, spin–orbit coupling, a Hubbard U or long-range dispersion forces. Here r²SCAN relaxes each crystal first and searches its magnetic orders. HSEsol then relaxes it again on a coarser k-mesh, and its energy is corrected to the usual mesh by the change that r²SCAN shows between the two. In HSE06, where we tested it, that leaves an error of about 2 meV per atom in an insulator, and up to 20 in a metal. Where both functionals give a crystal no moments and a gap of over 0.15 eV, and r²SCAN shows that the coarser mesh displaces its structure, that is corrected in the same way.", "caveats": ["HSEsol keeps HSE06's screening length, which HSE06's authors chose partly by its agreement with 13 solids' measured band gaps, and this crystal may have been among them."]}, "structure": {"cell": {"a": 6.697, "b": 4.107, "c": 7.75}, "sites": [["Ba", "4c", 0.2394, 0.25, 0.1127], ["H", "4c", 0.3533, 0.25, 0.4288], ["H", "4c", 0.4721, 0.25, 0.8161]], "relaxed_in": "HSEsol", "starting_structure": "a measured one from the Crystallography Open Database", "before_relaxation": {"space_group": "Pnma", "cell": {"a": 6.792, "b": 4.168, "c": 7.858}, "sites": [["Ba", "4c", 0.2397, 0.25, 0.1114], ["H", "4c", 0.354, 0.25, 0.4135], ["H", "4c", 0.457, 0.25, 0.826]]}}, "values": {"volume_Å3_per_atom": 17.76, "density_g_per_cm3": 4.34, "formation_energy_eV_per_atom": -0.627, "band_gap_eV": 3.59, "least_direct_gap_eV": 4.25, "magnetic_order": "none"}, "measured": ["Measured at an unlisted temperature: a = 6.792 Å, b = 4.168 Å and c = 7.858 Å (Zeitschrift für Kristallographie 209, 458, 1994; COD 8103886). The relaxed volume is 4.2% smaller. In the measured cell, the relaxed fractional coordinates put every atom but H within 0.01 Å of its measured place, and every H within 0.13 Å. A measured place of H is often rough, above all where it was found with X-rays, which hardly see H and put it too near the atom that it is bonded to."], "notes_on_the_results": {"notes": ["Relaxed BaH₂: space group Pnma, 12 atoms in the primitive cell, 17.76 Å³ per atom, 4.34 g/cm³", "Neighbours: Ba has 9 H at 2.57 to 2.95 Å. H1 has 4 Ba (1 at 2.57, 2 at 2.58 and 1 at 2.61 Å). H2 has 5 Ba (1 at 2.78, 2 at 2.87 and 2 at 2.95 Å). The shortest Ba–Ba distance is 3.97 Å.", "Formation energy: −0.627 eV per atom, from bcc Ba (space group Im-3m) and H₂ molecules.", "Magnetism: no moments.", "r²SCAN had relaxed the crystal to 18.51 Å³ per atom.", "Band gap (HSEsol): 3.59 eV, indirect, from a point near k = (0.3, 0, 0) to a point near k = (0.42, 0.35, 0). The least direct gap is 4.25 eV, at a point near k = (0.4, 0.33, 0). On this structure r²SCAN's gap is 3.21 eV, and its least direct gap is 3.81 eV. Here k is in the reciprocal axes of the conventional cell."]}, "run_times": {"this_calculation": ["r²SCAN single point, 4 runs (12 atoms): from 7 s (54 k-points, spin-polarised) to 17 s (200 k-points) on 4 vCPUs, summing to 42 s.", "r²SCAN relaxation (12 atoms, 54 k-points, 4 steps): 9 s on 4 vCPUs (AMD EPYC).", "HSEsol relaxation (12 atoms, 16 k-points, 6 steps): 51 s on 16 vCPUs (AMD EPYC).", "r²SCAN single point with band energies (12 atoms, 54 k-points, bands at 85 k-points): 6 s on 16 vCPUs (Intel Xeon).", "r²SCAN single point with band energies, 3 runs (12 atoms, 54 k-points): from 8 s (bands at 2 k-points) to 12 s (bands at 53 k-points) on 4 vCPUs (Intel Xeon), summing to 29 s.", "HSEsol single point with band energies (12 atoms, 45 k-points, bands at 8 k-points): 36 s on 16 vCPUs (AMD EPYC).", "Together these used 30 vCPU-minutes."]}}